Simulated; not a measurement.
{"subject": "Diffusion of Mg along the coincidence interface of Ir(111) with Si-terminated 3C-SiC(111)", "series": ["Solutes and the host's own atoms diffusing along the coincidence interface of Ir(111) with Si-terminated 3C-SiC(111), in which the moving element changes", "Diffusion of Mg along interfaces of Ir (fcc), in which the liner or cap changes"], "method": "Plane-wave PAW r²SCAN, at a cutoff of 570 eV, with no spin–orbit coupling, zero-point energy, tunnelling or entropy. The periodic cell has 144 sites and one defect, 9.4 Å from its images. Its size is fixed, as are the atoms at its second interface, 13.2 Å away through the Ir and 10.3 Å on the other side. The perfect crystal's cell has 108 sites, and meshes that are about as dense. A learned potential proposed the defect's forms and the hops between them, some of several atoms at once, from 4.5 Å into the Ir, where heights are negative, to 1.0 Å beyond the interface. The guest wasn't tried on the sites of the SiC or inside that, where it may lie lower. An optimiser of ours then relaxed on r²SCAN's forces the forms that might be lowest, and the forms and saddles of the lowest routes, aiming at 0.03 eV/Å, on 6 k-points and with a Gaussian smearing of 0.25 eV. Those runs had no spin. Hops in which atoms pass from site to site in a ring round the cell were left out. Each relaxed hop was traced from end to end, in steps that move no atom by more than about 1 Å, so a short one may have no points but its ends and its top. No frequencies were calculated. Each energy is a single point on 31 k-points, with a search for lower electronic states, extrapolated from a smearing of 0.15 eV. There the program solves a few k-points and interpolates to the rest, and the search's trials take a coarser mesh. The other methods are such single points on r²SCAN's deciding structures, on 31 k-points, scaled to their own volume of Ir: PBEsol (390 eV, lengths × 0.9959) and RPBE (390 eV, lengths × 1.011). Lengths, charges and moments are r²SCAN's. A route is a chain of hops that carries Mg on without end, at least partly along the named direction, and its migration barrier is its highest point over that defect's lowest form. A guest and its vacancy or extra atom travel together, within about half the cell's width, so routes on which they part are left out. Each activation energy counts from the lowest state in its own cell, so where the interface binds the mover it can have a higher one than the crystal and still carry more. An activation energy adds the cost of forming that defect from the lowest state of Mg in the same cell, with the host's atoms taken from or given to the perfect crystal.", "known_errors": "In random cases without a gap, a second search, twice as hard and on another potential, changed the easiest direction's value by 0.03 eV on average (2% of the mean value), and by over 0.1 eV in 4 of 32, and the other direction's by 0.02 eV on average (1% of the mean value), and by over 0.1 eV in 3 of 32. In tests, mostly of metals' grain boundaries, a new search in a cell of about twice the area changed the easiest direction's value by 0.15 eV on average (8% of the mean value), and by over 0.1 eV in 7 of 12, and the other direction's by 0.13 eV on average (6% of the mean value), and by over 0.1 eV in 3 of 11. One ordered boundary or interface at 0 K isn't a real one, which is more disordered and has many routes.", "lab_check": "This sort missed its lab check, of activation energies along wires' interfaces. Differences between liners or caps were off by 0.39 eV, or 128% of their measured size. Real liners and caps are often amorphous, and ours are crystals.", "clean_interface": {"method": "r²SCAN", "surface_cells_of_wire_and_partner": [4, 3], "angle_between_their_shortest_lattice_vectors_deg": 30.0, "wire_strain_percent": 0, "partner_principal_strains_percent": [1.9, 1.9], "wire_thickness_A": 13.2, "partner_thickness_A": 10.3, "wire_atoms_in_a_full_layer": 12, "wire_atoms_added_at_the_interface": 0, "wires_outer_layers": [{"atoms": 12, "spacing_from_the_partners_first_layer_A": 2.29}], "pairs_across_the_interface": {"Ir-C": {"shortest_A": 2.82}, "Ir-Si": {"shortest_A": 2.41, "within_3.02_A": {"pairs_per_nm2": 23.4, "mean_A": 2.69}}}, "work_of_separation_J_m2": 4.42, "work_of_parting_one_layer_within_the_wire_J_m2": 4.22, "found_by": "learned potentials' searches over translations and the number of the wire's atoms, with the lowest forms relaxed in r²SCAN. The orientation and termination were chosen, and the interface was kept sharp."}, "in_the_perfect_crystal": [{"defect": "Mg on a site", "searched": {"PET-MAD": {"starts": 5, "forms": 1}, "r²SCAN": {"forms": 1}}, "forms": [{"form": "A", "Mg": {"neighbours_A": {"Ir": [2.73, 2.73, 2.73, 2.73, 2.73, 2.73, 2.73, 2.73, 2.73, 2.73, 2.73, 2.73]}, "next_atom_beyond_those_A": 3.82, "Voronoi_volume_A3": 14.4, "from_the_nearest_Ir_site_A": 0.0, "Bader_charge_e": 1.64}, "over_the_lowest_form_eV": {"r²SCAN": 0.0}}], "lowest_form_over_the_lowest_state_of_Mg_here_eV": {"r²SCAN": 0.0, "PBEsol": 0.0, "RPBE": 0.0}}, {"defect": "Mg in place of Ir, with one Ir vacancy", "searched": {"PET-MAD": {"starts": 20, "forms": 5, "paths": 14}, "r²SCAN": {"forms": 4, "paths": 2, "further_tops_looked_at": 1}}, "forms": [{"form": "A", "Mg": {"neighbours_A": {"Ir": [2.72, 2.72, 2.72, 2.72, 2.73, 2.73, 2.75, 2.75, 2.75, 2.75, 2.75, 2.79]}, "next_atom_beyond_those_A": 3.79, "Voronoi_volume_A3": 14.5, "from_the_nearest_Ir_site_A": 0.04, "Bader_charge_e": 1.65}, "emptiest_Ir_site_before_it_was_emptied": {"neighbours_A": {"Ir": [2.72, 2.72, 2.72, 2.72, 2.72, 2.72, 2.72, 2.72, 2.72, 2.72, 2.72, 2.72]}, "next_atom_beyond_those_A": 3.84, "Voronoi_volume_A3": 14.2}, "nearest_atom_to_that_site_now_A": 2.64, "Mg_to_that_A": 5.39, "over_the_lowest_form_eV": {"r²SCAN": 0.0}}, {"form": "B", "Mg": {"neighbours_A": {"Ir": [2.73, 2.73, 2.73, 2.73, 2.73, 2.73, 2.73, 2.73, 2.73, 2.73, 2.73, 2.73]}, "next_atom_beyond_those_A": 3.82, "Voronoi_volume_A3": 14.4, "from_the_nearest_Ir_site_A": 0.01, "Bader_charge_e": 1.64}, "emptiest_Ir_site_before_it_was_emptied": {"neighbours_A": {"Ir": [2.72, 2.72, 2.72, 2.72, 2.72, 2.72, 2.72, 2.72, 2.72, 2.72, 2.72, 2.72]}, "next_atom_beyond_those_A": 3.84, "Voronoi_volume_A3": 14.2}, "nearest_atom_to_that_site_now_A": 2.67, "Mg_to_that_A": 7.19, "over_the_lowest_form_eV": {"r²SCAN": 0.03}}, {"form": "C", "Mg": {"neighbours_A": {"Ir": [2.72, 2.72, 2.73, 2.73, 2.73, 2.73, 2.73, 2.73, 2.73, 2.73, 2.75, 2.75]}, "next_atom_beyond_those_A": 3.82, "Voronoi_volume_A3": 14.4, "from_the_nearest_Ir_site_A": 0.01, "Bader_charge_e": 1.64}, "emptiest_Ir_site_before_it_was_emptied": {"neighbours_A": {"Ir": [2.72, 2.72, 2.72, 2.72, 2.72, 2.72, 2.72, 2.72, 2.72, 2.72, 2.72, 2.72]}, "next_atom_beyond_those_A": 3.84, "Voronoi_volume_A3": 14.2}, "nearest_atom_to_that_site_now_A": 2.67, "Mg_to_that_A": 4.7, "over_the_lowest_form_eV": {"r²SCAN": 0.13}}, {"form": "D", "Mg": {"neighbours_A": {"Ir": [2.68, 2.68, 2.68, 2.68, 2.72, 2.72, 2.8, 2.8, 2.8, 2.8, 2.87]}, "next_atom_beyond_those_A": 3.67, "Voronoi_volume_A3": 16.0, "from_the_nearest_Ir_site_A": 0.16, "Bader_charge_e": 1.64}, "emptiest_Ir_site_before_it_was_emptied": {"neighbours_A": {"Ir": [2.72, 2.72, 2.72, 2.72, 2.72, 2.72, 2.72, 2.72, 2.72, 2.72, 2.72, 2.72]}, "next_atom_beyond_those_A": 3.84, "Voronoi_volume_A3": 14.2}, "nearest_atom_to_that_site_now_A": 2.56, "Mg_to_that_A": 2.56, "over_the_lowest_form_eV": {"r²SCAN": 0.13}}], "lowest_form_over_the_lowest_state_of_Mg_here_eV": {"r²SCAN": 1.59, "PBEsol": 1.84, "RPBE": 1.51}, "main_hops": [{"hop": 1, "between_forms": ["D", "D"], "atoms_that_move_A": [["Mg", 2.4]], "Mg_at_the_top": {"neighbours_A": {"Ir": [2.48, 2.48, 2.48, 2.48]}, "next_atom_beyond_those_A": 2.98, "Voronoi_volume_A3": 17.9, "Bader_charge_e": 1.63}, "top_over_its_two_ends_eV": {"r²SCAN": [0.8, 0.8]}, "top_over_the_lowest_form_eV": {"r²SCAN": 0.93}}, {"hop": 2, "between_forms": ["D", "C"], "atoms_that_move_A": [["Ir", 2.63]], "Ir_at_the_top": {"neighbours_A": {"Ir": [2.47, 2.48, 2.49, 2.51, 2.85, 2.92, 2.94, 2.97]}, "next_atom_beyond_those_A": 3.45, "Voronoi_volume_A3": 17.7, "Bader_charge_e": 0.06}, "top_over_its_two_ends_eV": {"r²SCAN": [2.53, 2.53]}, "top_over_the_lowest_form_eV": {"r²SCAN": 2.66}}], "lowest_route_in_any_direction": {"hops_in_a_repeat": 7, "repeat_A": 2.72, "highest_hop": 2, "migration_barrier_eV": {"r²SCAN": 2.66, "PBEsol": 2.75, "RPBE": 2.46}}}, {"defect": "Mg as an interstitial, or on a site beside an interstitial Ir atom", "not_calculated": "The learned potential put this defect's forms, and any routes that it found, over 1 eV above another's."}], "at_the_interface": [{"defect": "Mg on a site", "searched": {"PET-MAD": {"starts": 20, "forms": 4}, "r²SCAN": {"forms": 1}}, "forms": [{"form": "A", "Mg": {"height_A": -0.93, "neighbours_A": {"C": [2.58], "Ir": [2.66, 2.67, 2.67, 2.81, 2.82, 2.82, 2.88, 2.88, 2.88], "Si": [2.82, 2.82, 2.83]}, "next_atom_beyond_those_A": 3.96, "Voronoi_volume_A3": 15.0, "from_the_nearest_Ir_site_A": 0.23, "Bader_charge_e": 1.65}, "over_the_lowest_form_eV": {"r²SCAN": 0.0}}], "lowest_form_over_the_lowest_state_of_Mg_here_eV": {"r²SCAN": 0.0, "PBEsol": 0.0, "RPBE": 0.0}}, {"defect": "Mg in place of Ir, with one Ir vacancy", "searched": {"PET-MAD": {"starts": 96, "forms": 64, "paths": 242}, "r²SCAN": {"forms": 21, "paths": 18, "further_tops_looked_at": 31}}, "forms": [{"form": "A", "Mg": {"height_A": -0.94, "neighbours_A": {"C": [2.59], "Ir": [2.67, 2.67, 2.68, 2.87, 2.87, 2.87, 2.88, 2.88, 2.88], "Si": [2.84, 2.84, 2.84]}, "next_atom_beyond_those_A": 3.94, "Voronoi_volume_A3": 15.4, "from_the_nearest_Ir_site_A": 0.21, "Bader_charge_e": 1.66}, "emptiest_Ir_site_before_it_was_emptied": {"height_A": -1.15, "neighbours_A": {"Ir": [2.67, 2.67, 2.67, 2.7, 2.7, 2.7, 2.77, 2.77, 2.77], "C": [2.82], "Si": [2.97, 2.97, 2.97]}, "next_atom_beyond_those_A": 3.84, "Voronoi_volume_A3": 14.8}, "nearest_atom_to_that_site_now_A": 2.56, "Mg_to_that_A": 5.44, "over_the_lowest_form_eV": {"r²SCAN": 0.0}}, {"form": "B", "Mg": {"height_A": -0.93, "neighbours_A": {"C": [2.57], "Ir": [2.67, 2.67, 2.67, 2.83, 2.83, 2.83, 2.88, 2.88, 2.88], "Si": [2.83, 2.83, 2.83]}, "next_atom_beyond_those_A": 3.95, "Voronoi_volume_A3": 15.1, "from_the_nearest_Ir_site_A": 0.23, "Bader_charge_e": 1.66}, "emptiest_Ir_site_before_it_was_emptied": {"height_A": -1.15, "neighbours_A": {"Ir": [2.67, 2.67, 2.67, 2.7, 2.7, 2.7, 2.77, 2.77, 2.77], "C": [2.82], "Si": [2.97, 2.97, 2.97]}, "next_atom_beyond_those_A": 3.84, "Voronoi_volume_A3": 14.8}, "nearest_atom_to_that_site_now_A": 2.63, "Mg_to_that_A": 5.44, "over_the_lowest_form_eV": {"r²SCAN": 0.05}}, {"form": "C", "Mg": {"height_A": -3.33, "neighbours_A": {"Ir": [2.67, 2.69, 2.7, 2.7, 2.72, 2.73, 2.77, 2.77, 2.8, 2.81, 2.84]}, "next_atom_beyond_those_A": 3.63, "Voronoi_volume_A3": 15.9, "from_the_nearest_Ir_site_A": 0.15, "Bader_charge_e": 1.64}, "emptiest_Ir_site_before_it_was_emptied": {"height_A": -3.35, "neighbours_A": {"Ir": [2.69, 2.7, 2.7, 2.7, 2.7, 2.71, 2.71, 2.72, 2.73, 2.73, 2.73, 2.74]}, "next_atom_beyond_those_A": 3.8, "Voronoi_volume_A3": 14.2}, "nearest_atom_to_that_site_now_A": 2.57, "Mg_to_that_A": 2.58, "over_the_lowest_form_eV": {"r²SCAN": 1.0}}, {"form": "D", "Mg": {"height_A": -3.35, "neighbours_A": {"Ir": [2.67, 2.69, 2.7, 2.7, 2.72, 2.72, 2.77, 2.78, 2.79, 2.79, 2.83]}, "next_atom_beyond_those_A": 3.66, "Voronoi_volume_A3": 15.8, "from_the_nearest_Ir_site_A": 0.13, "Bader_charge_e": 1.64}, "emptiest_Ir_site_before_it_was_emptied": {"height_A": -3.35, "neighbours_A": {"Ir": [2.69, 2.7, 2.7, 2.7, 2.7, 2.71, 2.71, 2.72, 2.73, 2.73, 2.73, 2.74]}, "next_atom_beyond_those_A": 3.8, "Voronoi_volume_A3": 14.2}, "nearest_atom_to_that_site_now_A": 2.61, "Mg_to_that_A": 2.61, "over_the_lowest_form_eV": {"r²SCAN": 1.03}}, {"form": "E", "Mg": {"height_A": -3.11, "neighbours_A": {"Ir": [2.66, 2.67, 2.67, 2.68, 2.72, 2.74, 2.78, 2.81, 2.87, 2.88, 2.96]}, "next_atom_beyond_those_A": 3.63, "Voronoi_volume_A3": 16.2, "from_the_nearest_Ir_site_A": 0.28, "Bader_charge_e": 1.64}, "emptiest_Ir_site_before_it_was_emptied": {"height_A": -1.14, "neighbours_A": {"Si": [2.41], "Ir": [2.67, 2.69, 2.72, 2.72, 2.72, 2.72, 2.73, 2.74, 2.77]}, "next_atom_beyond_those_A": 3.35, "Voronoi_volume_A3": 14.8}, "nearest_atom_to_that_site_now_A": 2.42, "Mg_to_that_A": 2.42, "over_the_lowest_form_eV": {"r²SCAN": 1.4}}, {"form": "F", "Mg": {"height_A": -3.34, "neighbours_A": {"Ir": [2.68, 2.7, 2.7, 2.72, 2.73, 2.73, 2.73, 2.73, 2.74, 2.74, 2.74, 2.76]}, "next_atom_beyond_those_A": 3.79, "Voronoi_volume_A3": 14.3, "from_the_nearest_Ir_site_A": 0.05, "Bader_charge_e": 1.64}, "emptiest_Ir_site_before_it_was_emptied": {"height_A": -1.14, "neighbours_A": {"Si": [2.41], "Ir": [2.67, 2.69, 2.72, 2.72, 2.72, 2.72, 2.73, 2.74, 2.77]}, "next_atom_beyond_those_A": 3.35, "Voronoi_volume_A3": 14.8}, "nearest_atom_to_that_site_now_A": 2.3, "Mg_to_that_A": 3.83, "over_the_lowest_form_eV": {"r²SCAN": 1.55}}], "lowest_form_over_the_lowest_state_of_Mg_here_eV": {"r²SCAN": 1.16, "PBEsol": 1.41, "RPBE": 1.08}, "main_hops": [{"hop": 1, "between_forms": ["D", "C"], "atoms_that_move_A": [["Mg", 2.46]], "Mg_at_the_top": {"height_A": -3.32, "neighbours_A": {"Ir": [2.47, 2.48, 2.5, 2.51]}, "next_atom_beyond_those_A": 2.9, "Voronoi_volume_A3": 17.8, "Bader_charge_e": 1.63}, "top_over_its_two_ends_eV": {"r²SCAN": [0.78, 0.81]}, "top_over_the_lowest_form_eV": {"r²SCAN": 1.81}}, {"hop": 2, "between_forms": ["one that isn't listed", "F"], "atoms_that_move_A": [["Ir", 2.27]], "Ir_at_the_top": {"height_A": -1.18, "neighbours_A": {"Si": [2.37], "Ir": [2.43, 2.51, 2.54, 2.84, 2.89]}, "next_atom_beyond_those_A": 3.28, "Voronoi_volume_A3": 18.4, "Bader_charge_e": -0.49}, "top_over_the_lowest_form_eV": {"r²SCAN": 3.16}}, {"hop": 3, "between_forms": ["one that isn't listed", "F"], "atoms_that_move_A": [["Ir", 2.73]], "Ir_at_the_top": {"height_A": -0.78, "neighbours_A": {"Si": [2.28, 2.82], "Ir": [2.48, 2.52, 2.66], "C": [2.62]}, "next_atom_beyond_those_A": 3.04, "Voronoi_volume_A3": 17.8, "Bader_charge_e": -0.61}, "top_over_the_lowest_form_eV": {"r²SCAN": 3.17}}, {"hop": 4, "between_forms": ["E", "F"], "atoms_that_move_A": [["Ir", 2.69]], "Ir_at_the_top": {"height_A": -0.74, "neighbours_A": {"Si": [2.29, 2.72], "Ir": [2.49, 2.52, 2.67], "C": [2.57]}, "next_atom_beyond_those_A": 3.06, "Voronoi_volume_A3": 17.7, "Bader_charge_e": -0.59}, "top_over_its_two_ends_eV": {"r²SCAN": [1.82, 1.67]}, "top_over_the_lowest_form_eV": {"r²SCAN": 3.22}}], "lowest_route_along_[-101]": {"hops_in_a_repeat": 13, "repeat_A": {"[-101]": 5.44, "[1-21]": 0.0}, "highest_hop": 4, "migration_barrier_eV": {"r²SCAN": 3.22, "PBEsol": 3.11, "RPBE": 2.98}}, "lowest_route_along_[1-21]": {"hops_in_a_repeat": 13, "repeat_A": {"[-101]": 2.72, "[1-21]": 4.71}, "highest_hop": 4, "migration_barrier_eV": {"r²SCAN": 3.22, "PBEsol": 3.11, "RPBE": 2.98}}}, {"defect": "Mg as an interstitial, or on a site beside an interstitial Ir atom", "not_calculated": "The learned potential put this defect's forms, and any routes that it found, over 1 eV above another's."}], "result": {"in the perfect crystal": {"carried_in_r²SCAN_by": "Mg in place of Ir, with one Ir vacancy", "activation_energy_eV": {"r²SCAN": 4.26, "PBEsol": 4.59, "RPBE": 3.97}}, "along [-101]": {"carried_in_r²SCAN_by": "Mg in place of Ir, with one Ir vacancy", "activation_energy_eV": {"r²SCAN": 4.38, "PBEsol": 4.52, "RPBE": 4.06}}, "along [1-21]": {"carried_in_r²SCAN_by": "Mg in place of Ir, with one Ir vacancy", "activation_energy_eV": {"r²SCAN": 4.38, "PBEsol": 4.52, "RPBE": 4.06}}, "segregation_energy_eV_negative_if_bound": {"r²SCAN": -0.62, "PBEsol": -0.64, "RPBE": -0.58}, "easiest_top_over_the_lowest_state_in_the_perfect_crystal_eV": {"r²SCAN": 3.76, "PBEsol": 3.88, "RPBE": 3.48}, "easiest_direction_less_the_perfect_crystal_eV": {"r²SCAN": 0.12, "PBEsol": -0.07, "RPBE": 0.09}, "agreement": "The methods disagree on the sign. In PBEsol the activation energy is lower along the interface. In r²SCAN and RPBE the activation energy is higher along the interface. They span 0.19 eV, or 158% of the largest.", "with_the_segregation_energy_counted": {"about": "That difference plus the segregation energy is the change in the activation energy of the flux of Mg, while it's dilute and in equilibrium with the perfect crystal. A strongly bound one soon fills its sites, and then gains less.", "easiest_direction_less_the_perfect_crystal_eV": {"r²SCAN": -0.5, "PBEsol": -0.71, "RPBE": -0.49}, "agreement": "The methods agree on the sign. In r²SCAN, PBEsol and RPBE that flux has a lower activation energy along the interface. They span 0.22 eV, or 31% of the largest."}, "log10_rates": {"about": "The common logarithm of (kT/h) exp(−E/kT), per second, with that activation energy as E. The prefactor is assumed, and entropies and correlation are left out, so it may be off by a few powers of ten.", "at_100_C": {"easiest direction": {"r²SCAN": -46.3, "PBEsol": -48.2, "RPBE": -41.9, "spread": 6.3}, "perfect crystal": {"r²SCAN": -44.6, "PBEsol": -49.1, "RPBE": -40.7, "spread": 8.4}}, "at_400_C": {"easiest direction": {"r²SCAN": -19.6, "PBEsol": -20.7, "RPBE": -17.2, "spread": 3.5}, "perfect crystal": {"r²SCAN": -18.7, "PBEsol": -21.2, "RPBE": -16.6, "spread": 4.6}}}}, "structures": {"of": "Mg in place of Ir, with one Ir vacancy, at the interface, relaxed in r²SCAN", "cell_A": [[8.1561, 4.7089, 0.0], [-8.1561, 4.7089, 0.0], [0.0, 0.0, 23.4848]], "interface_at_z_A": 11.74, "symbols": "Si Si Si C C C Si Si Si C C C Si Si Si C C C Ir Ir Ir Ir Ir Ir Ir Ir Ir Ir Ir Ir Si Si Si C C C Si Si Si C C C Si Si Si C C C Si Si Si C C C Si Si Si C C C Si Si Si C C C Si Si Si C C C Si Si Si C C C Si Si Si C C C Ir Ir Ir Ir Ir Ir Ir Ir Ir Ir Ir Ir Ir Ir Ir Ir Ir Ir Ir Ir Ir Ir Ir Ir Ir Ir Ir Ir Ir Ir Ir Ir Ir Ir Ir Ir Ir Ir Ir Ir Ir Ir Ir Ir Ir Ir Ir Ir Ir Ir Ir Ir Ir Ir Ir Ir Ir Ir Mg", "lowest_form_A": [[2.73, 1.57, 20.45], [-2.7, 4.69, 20.45], [-0.01, 3.13, 20.45], [-1.8, 3.13, 20.97], [0.91, 1.56, 21.09], [0.91, 4.7, 21.06], [0.01, 6.28, 20.45], [-5.42, 9.4, 20.45], [-2.72, 7.84, 20.45], [-4.52, 7.84, 20.97], [-1.8, 6.27, 21.09], [-1.8, 9.41, 21.06], [5.45, 6.28, 20.45], [0.02, 9.4, 20.45], [2.71, 7.84, 20.45], [0.91, 7.84, 20.97], [3.63, 6.27, 21.09], [3.63, 9.41, 21.06], [0.9, 3.14, 23.01], [2.29, 0.78, 23.01], [4.99, 0.76, 23.01], [-1.8, 3.13, 23.06], [-1.82, 7.85, 23.01], [-0.43, 5.49, 23.01], [2.27, 5.46, 23.01], [-4.52, 7.84, 23.06], [3.62, 7.85, 23.01], [5.01, 5.49, 23.01], [7.7, 5.46, 23.01], [0.91, 7.84, 23.06], [2.83, 1.56, 12.89], [2.71, 4.66, 12.86], [-0.04, 3.22, 12.89], [-1.81, 3.13, 13.59], [0.91, 1.56, 13.39], [0.92, 4.7, 13.6], [0.92, 4.7, 15.45], [-1.81, 3.13, 15.45], [0.91, 1.56, 15.37], [-0.89, 1.56, 16.04], [-0.9, 4.71, 16.05], [1.82, 3.12, 16.04], [1.82, 3.12, 17.93], [-0.89, 1.56, 17.93], [-0.9, 4.7, 17.94], [-2.72, 4.71, 18.55], [0.02, 3.13, 18.55], [2.72, 1.55, 18.55], [0.09, 6.27, 12.89], [-0.05, 9.32, 12.89], [-2.75, 7.91, 12.89], [-4.52, 7.84, 13.59], [-1.8, 6.27, 13.4], [-1.81, 9.41, 13.6], [-1.81, 9.41, 15.45], [-4.52, 7.84, 15.45], [-1.8, 6.27, 15.39], [-3.61, 6.27, 16.05], [-3.62, 9.41, 16.05], [-0.9, 7.83, 16.05], [-0.9, 7.83, 17.94], [-3.61, 6.27, 17.94], [-3.62, 9.41, 17.94], [-5.44, 9.41, 18.55], [-2.7, 7.84, 18.55], [0.0, 6.26, 18.55], [5.49, 6.27, 12.86], [5.4, 9.33, 12.89], [2.7, 7.88, 12.86], [0.92, 7.84, 13.59], [3.63, 6.27, 13.43], [3.63, 9.4, 13.6], [3.63, 9.4, 15.45], [0.92, 7.84, 15.45], [3.63, 6.27, 15.38], [1.83, 6.27, 16.05], [1.81, 9.41, 16.04], [4.54, 7.83, 16.05], [4.54, 7.83, 17.94], [1.83, 6.27, 17.94], [1.82, 9.41, 17.93], [0.0, 9.41, 18.55], [2.74, 7.84, 18.55], [5.44, 6.26, 18.55], [2.27, 2.33, 1.75], [0.91, 4.7, 1.68], [-1.81, 4.71, 1.75], [-0.43, 2.34, 1.75], [3.64, 1.56, 3.95], [2.27, 3.91, 3.94], [-0.45, 3.92, 3.95], [0.91, 1.56, 3.98], [4.99, 0.79, 6.16], [-1.81, 3.13, 6.19], [0.93, 3.13, 6.17], [2.27, 0.76, 6.17], [-1.8, 4.7, 8.4], [-0.44, 2.35, 8.4], [2.27, 2.34, 8.39], [0.93, 4.69, 8.41], [-0.41, 3.87, 10.59], [3.58, 1.56, 10.59], [2.35, 4.05, 10.57], [-0.45, 7.04, 1.75], [-1.81, 9.41, 1.68], [-4.53, 9.42, 1.75], [-3.15, 7.05, 1.75], [0.92, 6.27, 3.95], [-0.44, 8.62, 3.95], [-3.17, 8.62, 3.95], [-1.81, 6.27, 3.97], [2.27, 5.49, 6.16], [-4.51, 7.84, 6.19], [-1.79, 7.84, 6.16], [-0.45, 5.48, 6.16], [-4.52, 9.43, 8.4], [-3.17, 7.05, 8.4], [-0.45, 7.06, 8.4], [-1.81, 9.43, 8.41], [-3.14, 8.57, 10.59], [-1.8, 6.27, 10.63], [0.86, 6.27, 10.59], [-0.42, 8.67, 10.59], [4.98, 7.04, 1.75], [3.63, 9.41, 1.68], [0.91, 9.42, 1.75], [2.28, 7.05, 1.75], [6.36, 6.26, 3.94], [4.99, 8.62, 3.95], [2.28, 8.63, 3.94], [3.63, 6.27, 3.97], [7.7, 5.5, 6.17], [0.92, 7.83, 6.19], [3.64, 7.84, 6.16], [4.99, 5.48, 6.16], [0.91, 9.41, 8.39], [2.29, 7.04, 8.4], [4.97, 7.04, 8.4], [3.62, 9.4, 8.41], [2.36, 8.49, 10.57], [6.2, 6.26, 10.57], [5.02, 8.67, 10.59], [0.92, 1.56, 10.8]], "top_of_the_easiest_route_A": [[2.73, 1.57, 20.45], [-2.7, 4.69, 20.45], [-0.01, 3.13, 20.45], [-1.8, 3.13, 20.97], [0.91, 1.56, 21.09], [0.91, 4.7, 21.06], [0.01, 6.28, 20.45], [-5.42, 9.4, 20.45], [-2.72, 7.84, 20.45], [-4.52, 7.84, 20.97], [-1.8, 6.27, 21.09], [-1.8, 9.41, 21.06], [5.45, 6.28, 20.45], [0.02, 9.4, 20.45], [2.71, 7.84, 20.45], [0.91, 7.84, 20.97], [3.63, 6.27, 21.09], [3.63, 9.41, 21.06], [0.9, 3.14, 23.01], [2.29, 0.78, 23.01], [4.99, 0.76, 23.01], [-1.8, 3.13, 23.06], [-1.82, 7.85, 23.01], [-0.43, 5.49, 23.01], [2.27, 5.46, 23.01], [-4.52, 7.84, 23.06], [3.62, 7.85, 23.01], [5.01, 5.49, 23.01], [7.7, 5.46, 23.01], [0.91, 7.84, 23.06], [2.82, 1.54, 12.85], [2.69, 4.6, 12.9], [0.02, 3.16, 12.88], [-1.8, 3.11, 13.46], [0.94, 1.54, 13.39], [0.92, 4.68, 13.59], [0.92, 4.68, 15.45], [-1.82, 3.11, 15.39], [0.93, 1.54, 15.37], [-0.89, 1.55, 16.01], [-0.92, 4.68, 16.01], [1.82, 3.1, 16.04], [1.82, 3.11, 17.93], [-0.89, 1.56, 17.92], [-0.91, 4.69, 17.92], [-2.72, 4.7, 18.54], [0.02, 3.12, 18.54], [2.73, 1.54, 18.54], [0.12, 6.26, 12.88], [-0.02, 9.33, 12.85], [-2.74, 7.89, 12.85], [-4.51, 7.81, 13.58], [-1.77, 6.27, 13.39], [-1.8, 9.4, 13.57], [-1.81, 9.39, 15.44], [-4.52, 7.82, 15.44], [-1.8, 6.25, 15.37], [-3.6, 6.25, 16.02], [-3.62, 9.4, 16.05], [-0.9, 7.82, 16.03], [-0.9, 7.82, 17.93], [-3.61, 6.26, 17.92], [-3.62, 9.4, 17.94], [-5.44, 9.41, 18.55], [-2.7, 7.83, 18.55], [-0.0, 6.25, 18.54], [5.4, 6.18, 12.95], [5.45, 9.37, 12.73], [2.7, 7.87, 12.85], [0.93, 7.84, 13.58], [3.58, 6.23, 13.49], [3.69, 9.38, 13.51], [3.66, 9.39, 15.4], [0.92, 7.83, 15.43], [3.61, 6.24, 15.41], [1.81, 6.26, 16.06], [1.84, 9.4, 16.01], [4.54, 7.81, 16.02], [4.54, 7.82, 17.92], [1.82, 6.26, 17.94], [1.83, 9.4, 17.92], [0.01, 9.41, 18.53], [2.74, 7.83, 18.54], [5.44, 6.25, 18.54], [2.27, 2.34, 1.76], [0.91, 4.7, 1.68], [-1.81, 4.72, 1.76], [-0.44, 2.35, 1.75], [3.63, 1.57, 3.94], [2.26, 3.92, 3.96], [-0.45, 3.93, 3.95], [0.91, 1.57, 3.99], [4.99, 0.79, 6.2], [-1.81, 3.15, 6.21], [0.9, 3.15, 6.2], [2.27, 0.79, 6.18], [-0.45, 2.36, 8.43], [2.26, 2.37, 8.4], [0.93, 4.73, 8.36], [-0.29, 3.98, 10.67], [0.92, 1.57, 10.6], [3.59, 1.6, 10.58], [2.33, 3.99, 10.6], [-0.46, 7.05, 1.75], [-1.81, 9.42, 1.69], [-4.53, 9.43, 1.75], [-3.15, 7.06, 1.75], [0.91, 6.28, 3.94], [-0.45, 8.63, 3.95], [-3.17, 8.63, 3.95], [-1.81, 6.29, 4.0], [2.27, 5.52, 6.16], [-4.52, 7.84, 6.22], [-1.8, 7.84, 6.2], [-0.45, 5.48, 6.17], [-4.51, 9.44, 8.4], [-3.13, 7.03, 8.46], [-0.46, 7.05, 8.39], [-1.79, 9.43, 8.4], [-3.12, 8.66, 10.59], [-1.88, 6.26, 10.86], [0.86, 6.3, 10.59], [-0.4, 8.66, 10.59], [4.98, 7.05, 1.75], [3.63, 9.41, 1.68], [0.91, 9.42, 1.76], [2.28, 7.05, 1.76], [6.35, 6.27, 3.95], [4.99, 8.64, 3.95], [2.27, 8.64, 3.96], [3.64, 6.28, 3.98], [7.69, 5.51, 6.18], [0.9, 7.85, 6.21], [3.66, 7.86, 6.2], [5.0, 5.49, 6.19], [0.89, 9.45, 8.4], [2.28, 7.09, 8.39], [5.0, 7.06, 8.47], [3.6, 9.42, 8.39], [2.28, 8.61, 10.58], [3.56, 6.3, 10.55], [5.82, 7.31, 11.0], [-1.87, 4.69, 8.6]]}, "run_times": ["search for forms and paths on the learned potential PET-MAD, 17 runs (107 to 144 atoms): 2 to 2,163 s each on 8 vCPUs (AMD EPYC, Intel Xeon).", "search for forms and paths on the learned potential PET-MAD, 2 runs (143 to 145 atoms): 997 to 5,715 s each on 16 vCPUs (Intel Xeon).", "force constants on the learned potential PET-MAD, from which DFT's optimiser starts, 14 runs (143 to 144 atoms): 38 to 213 s each on 8 vCPUs (AMD EPYC, Intel Xeon).", "r²SCAN relaxations of forms, paths and saddles in the DFT code, 17 runs (143 to 144 atoms): 15 to 173 s each on one H100.", "r²SCAN single point, with a search for lower electronic states, in the DFT code, 18 runs (107 to 144 atoms): 41 to 79 s each on one H100.", "PBEsol stresses of the perfect crystal, for its lattice, in the DFT code (1 atoms): 5 s on 16 vCPUs (AMD EPYC).", "PBEsol single point, with a search for lower electronic states, in the DFT code, 9 runs (107 to 144 atoms): 20 to 25 s each on one H100.", "RPBE stresses of the perfect crystal, for its lattice, in the DFT code (1 atoms): 5 s on 16 vCPUs (AMD EPYC).", "RPBE single point, with a search for lower electronic states, in the DFT code, 9 runs (107 to 144 atoms): 21 to 32 s each on one H100.", "r²SCAN single point, with a search for lower electronic states, in the DFT code, 2 runs (108 to 144 atoms): 42 to 49 s each on one H200.", "PBEsol single point, with a search for lower electronic states, in the DFT code, 2 runs (108 to 144 atoms): 110 to 323 s each on 16 vCPUs (AMD EPYC).", "RPBE single point, with a search for lower electronic states, in the DFT code, 2 runs (108 to 144 atoms): 113 to 300 s each on 16 vCPUs (AMD EPYC).", "r²SCAN relaxations of forms, paths and saddles in the DFT code, 6 runs (107 to 108 atoms): 341 to 806 s each on 8 vCPUs (AMD EPYC, AMD EPYC 9755, Intel Xeon)."]}